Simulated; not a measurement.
{"formula": "PtCuAl", "space_group": "Fdd2", "property": "plasma frequency and Fermi velocity", "method": {"name": "r²SCAN", "program": "The DFT code and BoltzTraP2 26.3.1", "known_error": "In our tests on 28 metals, its plasma frequencies missed the measured ones by 13% in the median and were mostly too high, most of all in the magnets Fe and FeSn, at 1.7 and 2.6 times the measured."}, "notes": ["BoltzTraP2 interpolated the bands from 450 irreducible k-points. The sums over the Fermi surface are at 300 K, without spin–orbit coupling. The plasma frequency is Drude's, unscreened. All electrons are taken to have one mean free path λ, which isn't calculated. Correlations that make electrons heavier are left out."], "structure": {"cell": {"a": 4.696, "b": 8.809, "c": 7.837}, "sites": [["Pt", "8a", 0, 0, 0], ["Cu", "8a", 0, 0, 0.3355], ["Al", "8a", 0, 0, 0.6662]], "relaxed_in": "r²SCAN", "starting_structure": "a calculated one from the Alexandria database"}, "values": {"plasma_frequency_eV": 4.78, "rms_fermi_velocity_1e5_m_per_s": 7.74, "resistivity_times_mean_free_path_1e-16_ohm_m2": 17.3, "lowest_plasma_frequency_eV": 3.17, "highest_plasma_frequency_eV": 5.56, "resistivity_times_mean_free_path_along_best_axis_1e-16_ohm_m2": 13.0, "resistivity_times_mean_free_path_along_worst_axis_1e-16_ohm_m2": 34.1}, "ground_state": {"method": "r²SCAN", "program": "dft", "energy_above_hull_meV_per_atom": 75, "magnetic_order": "none"}, "notes_on_the_results": {"notes": ["The plasma frequency is 5.56 eV along c, 5.26 along a and 3.17 along b, with a root mean square of 4.78. On their own k-mesh, these sums have 0.20 states per eV and atom at the Fermi level.", "The resistivity times λ is 13.0 × 10⁻¹⁶ Ω m² along c, 15.0 along a and 34.1 along b, with a harmonic mean of 17.3."]}, "run_times": {"this_property": ["r²SCAN single point with band energies, 2 runs (6 atoms, 576 k-points): 30 s (bands at 160 k-points) and 39 s (bands at 320 k-points) on 4 vCPUs (Intel Xeon).", "r²SCAN single point with band energies (6 atoms, 576 k-points, bands at 450 k-points): 18 s on 16 vCPUs (Intel Xeon).", "BoltzTraP2, band interpolation and Boltzmann transport, 2 runs (6 atoms, 4 bands): 10 s (450 irreducible k-points) and 13 s (160 irreducible k-points) on 4 vCPUs (AMD EPYC).", "Together these used 11 vCPU-minutes."]}}